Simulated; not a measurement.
{"formula": "Ni4PdAlP", "space_group": "P4/mmm", "property": "Bader charges", "method": {"name": "r²SCAN, with Bader's analysis of the density", "program": "our DFT code", "known_error": "In our tests on over 100 crystals, our DFT code's and VASP's mean charges of an element differed by 0.01 e in the median, and by about 0.3 e at most, in perchlorates, where our DFT code's match a calculation with all the electrons."}, "notes": ["A Bader charge is not an oxidation state: in a salt it's usually smaller, and in an alloy it also counts how the atoms share the space.", "Our own script averages the atoms' charges, and gives any maximum of the density on a bond between two like atoms of a non-metal or metalloid to those atoms.", "Electrons between the atoms, as in an electride, count as an atom's unless the density has a maximum there."], "structure": {"cell": {"a": 3.617, "c": 6.359}, "sites": [["Ni", "4i", 0, 0.5, 0.298], ["Pd", "1a", 0, 0, 0], ["Al", "1c", 0.5, 0.5, 0], ["P", "1b", 0, 0, 0.5]], "relaxed_in": "r²SCAN", "starting_structure": "a calculated one from the Open Quantum Materials Database"}, "values": {"mean_charges_e": {"Ni": -0.11, "Pd": -1.16, "Al": 1.93, "P": -0.34}, "mean_basin_volumes_Å3": {"Ni": 11.8, "Pd": 17.7, "Al": 5.8, "P": 12.5}}, "ground_state": {"method": "r²SCAN", "program": "our DFT code", "energy_above_hull_meV_per_atom": 0, "magnetic_order": "none"}, "run_times": {"this_property": ["Our DFT code, r²SCAN single point with Bader charges (7 atoms, 1,000 k-points): 23 s on 4 vCPUs (AMD EPYC)."]}}